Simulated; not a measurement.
{"formula": "Sc4AlGe7", "space_group": "I-4m2", "property": "orbital make-up of the electronic states", "method": {"name": "r²SCAN, with Löwdin's projections of the states", "program": "our DFT code", "known_error": "In our tests on 61 crystals, our DFT code and VASP agreed within 0.05 eV on a centre and 1 point on a share nine times in ten, but another choice of orbitals often changes a share by 10 to 60% of itself, and typically moves a centre by 0.1 eV, or by 0.3 for an early metal's d and 0.7 for a metal's p."}, "notes": ["Our DFT code projects the states on free atoms' orbitals, made orthogonal by Löwdin's method, and our own script averages over energy, so counts and shares are approximate.", "A shell's centre is the mean energy of the middle 80% of its filled states, over all its element's atoms, and its marks are the means around their 10% and 90% points. Its count includes its share of the bonds, so a formally empty shell has one too.", "Energies are from the Fermi level, and states are counted down to −17 eV. A shell may have gaps between its marks, so its centre is a mean and needn't be a level. Weight in a distant band can pull a mark far out, and the centre too.", "Densities of states are of both spins, and are converged to about 5%, except beside narrow peaks and in dips. Those at the Fermi level are averaged over about 0.1 eV, so beside a steep edge they take in its tail.", "The rest of the states lies in shells that aren't named, such as most elements' outer s, or in no orbital, as between the atoms. Most metals' empty p shells aren't projected on, so their neighbours' counts and shares take in part of that weight.", "The d shell of Sc is wide enough to take in part of the neighbours' states, so its weight in the filled states and at the Fermi level can be too high."], "values": {"filled_shells": {"Sc 3d": {"electrons_per_atom": 2.0, "centre_eV": -1.9, "lower_mark_eV": -6.8, "upper_mark_eV": -0.3}, "Al 3p": {"electrons_per_atom": 2.0, "centre_eV": -3.85, "lower_mark_eV": -9.6, "upper_mark_eV": -0.5}, "Ge 4s": {"electrons_per_atom": 1.4, "centre_eV": -8.3, "lower_mark_eV": -11.0, "upper_mark_eV": -3.4}, "Ge 4p": {"electrons_per_atom": 2.8, "centre_eV": -2.94, "lower_mark_eV": -7.6, "upper_mark_eV": -0.8}}, "states_at_the_fermi_level_per_eV_per_atom": 0.41, "mean_states_per_eV_per_atom_in_ranges_from_the_fermi_level": {"−1.5 to 0 eV": 0.56, "−0.3 to 0 eV": 0.49, "0 to 0.3 eV": 0.38, "0 to 1.5 eV": 0.31}, "shares_at_the_fermi_level_percent": {"Sc 3d": 51, "Ge 4p": 33, "Al 3p": 8, "Ge 4s": 4, "the rest": 4}, "states_at_the_fermi_level_per_eV_per_atom_of_its_element": {"Sc 3d": 0.63, "Al 3p": 0.39, "Ge 4s": 0.028, "Ge 4p": 0.24}}, "structure": {"cell": {"a": 3.838, "c": 29.854}, "sites": [["Sc", "4e", 0, 0, 0.1761], ["Sc", "4f", 0, 0.5, 0.0756], ["Al", "2a", 0, 0, 0], ["Ge", "2b", 0, 0, 0.5], ["Ge", "2c", 0, 0.5, 0.25], ["Ge", "2d", 0, 0.5, 0.75], ["Ge", "4e", 0, 0, 0.3497], ["Ge", "4f", 0, 0.5, 0.592]], "relaxed_in": "r²SCAN", "starting_structure": "a calculated one, made by putting other elements into a structure from the Materials Project or the Crystallography Open Database and relaxing it with the learned potential PET-OMat"}, "ground_state": {"method": "r²SCAN", "program": "our DFT code", "energy_above_hull_meV_per_atom": 45, "magnetic_order": "none"}, "notes_on_the_results": {"notes": ["Within 1.5 eV of the Fermi level the density of states, per eV and atom and averaged over about 0.1 eV, is highest (0.64) at −1.35 eV. Within 1.5 eV of the Fermi level it is lowest (0.15) at +1.25 eV."]}, "run_times": {"this_property": ["Our DFT code, r²SCAN single point with density of states (12 atoms, 9×9×9 k-mesh, 17×17×17 k-mesh for the density of states): 89 s on 16 vCPUs (AMD EPYC)."]}}